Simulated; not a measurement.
{"formula": "Bi2OSe2", "space_group": "P4/nmm", "property": "barrier to an ion's migration", "of": {"ion": "Bi", "charge": 3, "mechanism": "interstitial", "path": "the easiest"}, "method": {"name": "r²SCAN+rVV10 in a supercell, on paths from nudged elastic bands in the learned potential PET-MAD", "program": "The DFT code, with UPET 0.3.1 and ASE 3.30 for the paths", "known_error": "For insulators' own interstitials we have compared only four barriers with measurements, and plain r²SCAN was 0.2 to 0.4 eV too low for F in three fluorites, and 0.06 for Ag in AgBr; the highest of those barriers is about 1.0 eV."}, "notes": ["The barrier is the least energy, above the lowest form of one isolated interstitial, at which the hops that were found join into an endless path. The energy to make the interstitial, its binding to other defects, and zero-point motion are left out.", "The potential's own figures, the hops' lengths and the size corrections come from structures that the learned potential PET-MAD relaxed and DFT didn't. The potential was trained on r²SCAN, and has no notion of charge.", "Each energy has its own size correction, for the strain between the defect and its periodic copies, which the potential finds in a cell of 320 atoms.", "The search follows a limited number of forms and hops, and can miss a lower path.", "Fixed settings of the search for hops, unless a run says otherwise: BFGS relaxes the defect's forms to 0.015 eV/Å or for 150 steps, whichever comes first. Each hop is first relaxed halfway along, in up to 5 of the roomiest ways past the atoms in between. Only hops that may bear on a barrier, and a few more, get a band, by one of those ways. Another way gets one only if its middle lies below that band's top, so a lower way can be missed. A band starts with 5 to 9 images between its ends, and has springs of 1 eV/Å² and the improved tangent. FIRE moves it to 0.3 eV/Å or for 25 steps, and then, with its top image climbing and looser limits for the others, to 0.04 eV/Å or for 80 steps. A band that passes a resting place is split there. A top image that hasn't settled is then moved on its own, by BFGS. A hop is given up if its ends relax to other places, if over 0.12 eV/Å is left on its top image, or if an atom jumps over 2.2 Å between images. In a larger cell BFGS relaxes each form and saddle to 0.01 eV/Å or for 110 steps, with a saddle kept from moving along its unstable mode, or along its band if none is found. It counts as lost there if its fastest atom's distance to one of its 4 nearest neighbours changes by over 0.3 Å. Any band still running 120 minutes into the search is stopped, and so is any relaxation at 180 minutes.", "Fixed settings of the denser bands in PET-MAD: up to 12 hops that still have no saddle, and may decide the easiest path or the barrier that was asked for, get such bands from two starts, and keep the lower. Those have 7 to 35 images between their ends, whatever number the run has set, and springs of 5 eV/Å². FIRE moves them whole for up to 250 steps, and only then do their top images climb, by BFGS. They are given up 220 minutes into the search, and in this potential the search's other two limits on time are 180 minutes longer than usual.", "Fixed settings of DFT's correction of a hop: it takes up to 10 quasi-Newton steps, which start from the potential's force constants and move no atom over 0.2 Å. They end once the next is predicted to change the energy by under 0.02 eV, or 0.06 after the last that is allowed, and that change is added. A saddle whose first forces reach 0.15 eV/Å (rms) is also tested by a step off it, if any step is left.", "The values leave out spin–orbit coupling.", "The remaining notes are on the crystal's structure and ground state.", "The ground state's two gaps alone don't show whether spin–orbit coupling has inverted the bands.", "Without spin–orbit coupling, the gap in r²SCAN+rVV10 of a compound of Pb, Bi or Po can be far wider than the real one, as it is in PbTe and Bi₂Te₃.", "With spin–orbit coupling a gap in r²SCAN+rVV10 is usually too narrow, unless the bands are inverted, so it needn't be nearer the real one than the gap without."], "values": {"barrier_eV": 1.05, "path_crosses_the_crystal": "in the ab plane", "hops_calculated_in_DFT": [{"between": "two like interstitial sites", "length_Å": 4.04, "direction": "along a", "saddle_above_the_lowest_form_eV": 1.05}], "neighbours_of_the_moving_ion": {"at_the_limiting_saddle": "4 Se at 2.74 to 2.88 Å and 1 O at 3.43 Å", "nearest_other_atom_there": "Bi at 3.27 Å", "nearest_Se_there_had_they_not_moved": "2.15 to 3.14 Å"}, "size_correction_in_the_barrier_eV": 0.12, "by_the_learned_potential_alone": {"barrier_eV": 1.07, "energies_along_the_limiting_hop_without_size_correction_eV": [0.0, 0.2, 0.59, 0.85, 0.94, 0.88, 0.61, 0.2, 0.0], "limiting_hop_bows_by_Å": 0.2}}, "structure": {"origin_choice": 2, "cell": {"a": 4.04, "c": 14.621}, "sites": [["Bi", "2c", 0.25, 0.25, 0.0835], ["Bi", "2c", 0.25, 0.25, 0.6365], ["O", "2a", 0.75, 0.25, 0], ["Se", "2c", 0.25, 0.25, 0.3999], ["Se", "2c", 0.25, 0.25, 0.8168]], "relaxed_in": "r²SCAN+rVV10", "starting_structure": "a calculated one from the Materials Project"}, "ground_state": {"method": "r²SCAN+rVV10", "program": "dft", "energy_above_hull_meV_per_atom": 32, "magnetic_order": "none"}, "notes_on_the_results": {"notes": ["The supercell has 80 atoms and repeats every 11.4 Å, with the crystal's lattice held. The interstitial is made by adding Bi³⁺, against a uniform background charge, so no polaron goes with it. A real interstitial may take a lower charge than that.", "As the potential relaxes it, without DFT, the interstitial is at (0.25, 0.25, 0.23), with 5 Se at 2.89 to 2.96 Å, 4 O at 4.10 Å, 1 Bi at 2.90 Å and 4 more Bi at 3.71 Å.", "On the potential's interstitial and saddle, r²SCAN+rVV10 found forces of 0.16 eV/Å (rms). Relaxing them in r²SCAN+rVV10 moved atoms by up to 0.09 Å. That took 2 steps for the interstitial and 2 steps for the saddle.", "Of 5 candidate hops, the potential has a finished band for 3. The search dropped 1 of the 5 beforehand, for lying over about 5 eV halfway or for sliding to another resting place. With no correction for the cell's size, it has the limiting hop's top at 0.94 eV. The lowest hops that this calculation left to the potential are one in which 2 atoms move together, by 3.48 and 3.46 Å, with its top at 1.28 eV; one in which 2 atoms move together, by 3.48 and 3.47 Å, at 1.48 eV. Those with no finished band include one in which 2 atoms move, by 5.37 and 2.12 Å, whose roughly relaxed middle lies at 2.26 eV.", "No barrier is given for all three directions, since the search in the learned potential found no path in all three directions among the hops of up to 6.3 Å that it screened. It dropped 1 of those, for lying over about 5 eV halfway or for sliding to another resting place. Longer hops, and paths by way of any but the lowest few resting places, weren't tried.", "In the supercell the potential has 0.94 eV for the saddle that limits its own easiest path, and on the same structures, with no atom moved, a second potential, PET-OMat, has 0.62 eV."]}, "run_times": {"this_property": ["The learned potential PET-MAD, relaxations and nudged elastic bands for an interstitial's hops, then single points of the smaller cell in PET-OMat (81 atoms, at least 3 paths, minima and saddles relaxed again with 321 atoms): 6.8 min on 16 vCPUs (AMD EPYC).", "The learned potential PET-MAD, finite-difference Hessian to precondition DFT's steps, 2 runs (81 atoms): 62 s to 1.9 min each on 4 vCPUs.", "r²SCAN+rVV10 single point, 6 runs (81 atoms, 1 k-point, charged cell): 18 to 21 s each on 16 vCPUs (AMD EPYC), summing to 2.0 min.", "Together these used 2.5 vCPU-hours."]}}